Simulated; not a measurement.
{"material": "amorphous SiO₂/largely crystalline HfO₂ with an oxide layer of 75% Lu and 25% Ti", "family": "dipole layers between amorphous silica and largely crystalline hafnia", "design": {"dopant": "Lu", "codopant": "Ti", "share": 25}, "added_cations_1e14_per_cm2": {"Lu": 5.44, "Ti": 1.81}, "method": "Learned potentials made this structure. NEP89 quenched the two films, and PET-MAD relaxed them, and then, with every mass set to 25 u, melted the middle of the stack at 5000 K, held it at 3200 K for 4.5 ps, cooled it to 1400 K in 9 ps and then to 100 K, and relaxed it. r²SCAN at 500 eV (PAW, Γ point, dipole correction) then relaxed it for up to 12 steps, towards 0.12 eV/Å. Atoms tagged 0 stayed where the potentials put them, and those tagged 2 moved as one body. The undoped stacks' and crystalline oxides' values were calculated beforehand in the DFT code, with the same PAW files. A threshold shift is the vacuum step of a blank, which is the same stack with a layer of HfO₂, less this stack's.", "check_against_measurements": "This method missed its check: for six elements, differences between mean shifts were 0.32 V off, where 0.25 was allowed and predicting no change gives 0.44. That supports a large change's direction, and not its size. The other quantities are unchecked. No measured shift was compared for Lu. Measured with Ti alone, in other stacks: about +0.25 V for 1 nm of its oxide (Maeng et al., Applied Physics Letters 96, 082905, 2010).", "limits": "There is no silicon channel, gate metal or fixed charge, and the layer was put at the interface by hand. The potentials have no explicit long-range electrostatics. PET-MAD's energies favour large dipoles more than r²SCAN's do, so it probably exaggerates differences between layers. The slab's free faces can set its gap. The melt's height is fixed by an assumed volume for each oxide, which the added thickness mostly repeats.", "note": "This is one small glass. Its step scatters from glass to glass by 0.6 to 1.2 V, depending on the layer, so only the mean of many is a prediction. A state's shares are as the DFT code divides it among the atoms, and another division would give other shares.", "zero_of_the_shifts": "The blank only adds HfO₂ to HfO₂, which should shift nothing, yet its vacuum step lies 0.26 ± 0.05 V from that of the stack with no layer, for an unknown cause. So the zero of these shifts is unsure by about that much, and those from the blank were mostly more negative than the measured ones. This layer's mean shift is negative from the blank and positive from the stack with no layer, so the calculation doesn't show which way it moves a threshold.", "threshold_shift_of_all_cells_V": {"mean": -0.221, "standard_error": 0.071, "cells": 128, "mean_from_the_stack_with_no_layer": 0.044}, "r2SCAN": {"vacuum_step_hafnia_less_silica_eV": -0.884, "slab_gap_eV": 3.234, "highest_filled_state_shares": {"O": 0.95, "Si": 0.0, "Hf": 0.05, "Lu": 0.0, "Ti": 0.0}, "lowest_empty_state_shares": {"O": 0.21, "Si": 0.0, "Hf": 0.07, "Lu": 0.0, "Ti": 0.72}, "threshold_shift_V": -0.761, "largest_force_left_eV_per_angstrom": 0.153, "dopants": {"Lu": {"effective_coordination_number": 5.06, "oxygen_bond_angstrom": 2.207, "share_of_its_oxygens_on_Si": 0.64, "share_of_its_oxygens_on_Hf": 0.45}, "Ti": {"effective_coordination_number": 4.69, "oxygen_bond_angstrom": 1.896, "share_of_its_oxygens_on_Si": 0.2, "share_of_its_oxygens_on_Hf": 0.8}}, "Si_O_Si_bridges": 40, "oxygens_on_one_Si": 16, "O_O_bonds": 0}, "structure_from_the_learned_potentials": {"cell_angstrom": [10.5, 10.5, 29.0], "elements": "O O O O O O Si Si Si O O O Si O Si Si Si Si O O O O O Si O O O Si O O Si O O O Si O O O Si O O Si O O O O O Si Si O Si O O O O O Si O O Si O Si O Si Si Si O O Si O O O O Hf Hf O Hf Hf O O Hf O O O Hf O O O O O O O Hf O Hf O O O O O Hf Hf O O O Hf Hf Hf O Hf O Hf O O O Hf O Hf O O O O O Hf O O O O O Hf O O Hf O Hf O O O Hf O O Hf Hf O O Lu O Lu Lu O O O O O O O Lu Ti Ti Lu O Lu O O O", "tags": "110011000000110100011000011101011011011011000001000010111000010101010111122221121222212121222121212221222112111121121212212111122212111111112212111111111111111111111", "positions_angstrom": [[7.483, 6.558, 11.956], [2.983, 5.602, 10.687], [2.245, 6.961, 5.949], [9.739, 0.756, 5.163], [8.2, 0.774, 15.2], [7.38, 10.463, 9.951], [4.377, 3.445, 6.731], [8.325, 4.834, 6.511], [2.793, 5.748, 6.878], [3.972, 4.904, 6.098], [1.731, 2.239, 8.801], [9.006, 8.667, 5.49], [6.799, 3.601, 11.667], [6.497, 2.797, 14.947], [6.05, 4.673, 8.739], [0.195, 9.276, 11.36], [5.438, 9.182, 6.567], [8.047, 7.608, 6.288], [8.058, 1.578, 6.934], [5.793, 4.309, 12.847], [3.914, 7.957, 10.356], [2.16, 9.079, 7.7], [0.265, 2.458, 6.739], [9.608, 6.411, 8.522], [4.755, 3.789, 8.291], [6.739, 4.001, 10.079], [3.985, 3.386, 14.731], [5.45, 3.955, 14.444], [3.973, 8.956, 5.892], [6.268, 0.999, 16.983], [6.451, 1.424, 6.811], [2.322, 0.81, 11.079], [2.353, 4.522, 13.094], [10.213, 9.863, 7.37], [9.034, 6.589, 11.588], [9.948, 5.835, 12.735], [1.187, 9.284, 5.292], [5.467, 6.035, 9.397], [4.556, 9.543, 14.521], [9.506, 5.06, 7.624], [9.387, 6.097, 10.08], [2.575, 4.283, 11.513], [5.422, 9.258, 8.21], [1.712, 4.614, 7.349], [3.032, 2.526, 6.617], [6.487, 8.022, 6.161], [5.645, 2.652, 6.099], [3.933, 6.528, 9.695], [9.346, 2.083, 6.073], [3.34, 6.514, 8.19], [2.411, 8.58, 6.164], [6.914, 4.845, 7.358], [5.112, 0.077, 10.616], [8.411, 7.38, 7.896], [0.499, 9.446, 9.804], [7.012, 10.027, 12.518], [2.234, 2.236, 10.347], [0.404, 7.352, 8.293], [8.251, 6.157, 5.574], [1.647, 2.975, 7.372], [6.047, 0.08, 6.008], [6.628, 0.461, 11.345], [5.942, 1.275, 8.344], [6.643, 1.236, 15.432], [10.173, 9.781, 5.749], [5.937, 10.412, 9.181], [8.738, 3.546, 5.589], [6.512, 2.005, 11.73], [0.667, 8.96, 8.314], [8.259, 3.813, 12.275], [3.566, 3.1, 10.872], [5.641, 0.25, 14.645], [10.231, 2.241, 13.688], [2.113, 4.436, 22.305], [9.11, 4.43, 22.311], [0.361, 0.294, 22.013], [0.366, 7.019, 23.406], [6.686, 0.352, 18.731], [8.29, 5.427, 14.923], [7.364, 5.545, 22.026], [10.224, 1.468, 15.675], [7.364, 0.296, 22.02], [5.615, 5.875, 23.837], [0.345, 3.016, 21.822], [3.862, 1.766, 23.406], [0.433, 5.037, 15.141], [2.111, 0.626, 23.823], [1.184, 1.775, 19.236], [5.61, 3.064, 23.791], [9.196, 3.166, 15.931], [2.121, 8.319, 23.769], [3.88, 8.268, 21.818], [0.357, 1.767, 23.405], [1.265, 7.674, 15.589], [3.871, 7.021, 23.406], [7.538, 8.93, 18.368], [9.117, 8.316, 23.783], [0.729, 8.105, 18.327], [2.117, 5.879, 23.829], [2.104, 3.066, 23.772], [5.616, 9.681, 22.302], [0.938, 10.312, 18.987], [9.113, 0.621, 23.831], [3.865, 0.296, 22.011], [5.621, 8.317, 23.781], [7.325, 3.308, 19.63], [3.629, 8.536, 19.181], [5.616, 4.43, 22.314], [0.288, 10.276, 14.578], [4.086, 3.229, 19.699], [8.188, 8.13, 14.393], [9.443, 4.067, 13.813], [5.607, 0.621, 23.829], [0.392, 0.169, 17.091], [2.237, 9.427, 20.274], [7.36, 1.767, 23.413], [5.527, 9.406, 19.959], [9.112, 9.68, 22.304], [2.975, 6.89, 18.138], [9.119, 5.874, 23.835], [3.87, 3.017, 21.825], [9.66, 9.626, 19.712], [3.868, 5.543, 22.021], [0.474, 3.52, 19.645], [2.755, 5.336, 16.18], [5.517, 1.823, 19.56], [5.601, 4.366, 20.238], [9.103, 3.064, 23.789], [7.358, 3.014, 21.828], [2.114, 9.685, 22.298], [5.352, 6.974, 18.688], [0.362, 5.542, 22.02], [4.486, 5.762, 17.139], [1.588, 2.371, 15.391], [8.88, 4.886, 16.839], [9.095, 4.076, 20.208], [0.211, 4.697, 17.983], [1.523, 9.01, 12.221], [1.214, 6.418, 17.134], [8.139, 1.582, 19.088], [0.36, 8.267, 21.82], [7.368, 7.021, 23.413], [6.818, 7.689, 19.766], [7.37, 8.265, 21.823], [5.529, 5.419, 15.275], [9.975, 7.017, 14.611], [4.18, 8.76, 15.867], [1.296, 0.872, 13.028], [2.062, 9.563, 15.905], [10.055, 0.141, 11.942], [2.25, 4.221, 20.151], [3.146, 10.281, 13.998], [2.881, 9.85, 17.954], [1.233, 3.35, 11.104], [4.944, 8.474, 13.335], [7.368, 4.457, 17.998], [6.569, 6.974, 13.738], [9.397, 8.154, 18.539], [2.238, 4.014, 14.895], [3.561, 9.365, 11.729], [4.286, 4.045, 17.938], [8.742, 9.969, 13.566], [8.637, 6.913, 19.557], [9.544, 6.869, 16.892], [9.563, 8.157, 11.745]]}, "structure_after_r2SCAN": {"cell_angstrom": [10.5, 10.5, 29.0], "elements": "O O O O O O Si Si Si O O O Si O Si Si Si Si O O O O O Si O O O Si O O Si O O O Si O O O Si O O Si O O O O O Si Si O Si O O O O O Si O O Si O Si O Si Si Si O O Si O O O O Hf Hf O Hf Hf O O Hf O O O Hf O O O O O O O Hf O Hf O O O O O Hf Hf O O O Hf Hf Hf O Hf O Hf O O O Hf O Hf O O O O O Hf O O O O O Hf O O Hf O Hf O O O Hf O O Hf Hf O O Lu O Lu Lu O O O O O O O Lu Ti Ti Lu O Lu O O O", "tags": "110011000000110100011000011101011011011011000001000010111000010101010111122221121222212121222121212221222112111121121212212111122212111111112212111111111111111111111", "positions_angstrom": [[7.586, 6.846, 11.943], [2.971, 5.594, 10.614], [2.245, 6.961, 5.949], [9.739, 0.756, 5.163], [8.324, 1.396, 15.306], [7.437, 10.422, 9.896], [4.377, 3.445, 6.731], [8.325, 4.834, 6.511], [2.793, 5.748, 6.878], [3.972, 4.904, 6.098], [1.731, 2.239, 8.801], [9.006, 8.667, 5.49], [6.894, 3.627, 11.628], [6.669, 3.369, 14.878], [6.05, 4.673, 8.739], [0.286, 9.421, 11.304], [5.438, 9.182, 6.567], [8.047, 7.608, 6.288], [8.058, 1.578, 6.934], [5.744, 4.303, 12.629], [3.913, 7.97, 10.408], [2.16, 9.079, 7.7], [0.265, 2.458, 6.739], [9.608, 6.411, 8.522], [4.755, 3.789, 8.291], [6.779, 3.952, 10.028], [4.177, 3.988, 14.815], [5.603, 4.476, 14.273], [3.973, 8.956, 5.892], [6.245, 1.58, 16.892], [6.451, 1.424, 6.811], [2.453, 0.805, 11.091], [2.457, 4.509, 13.012], [10.213, 9.863, 7.37], [9.089, 6.822, 11.415], [10.159, 6.17, 12.472], [1.187, 9.284, 5.292], [5.474, 6.031, 9.419], [4.74, 10.06, 14.5], [9.506, 5.06, 7.624], [9.308, 6.021, 10.028], [2.685, 4.268, 11.452], [5.422, 9.258, 8.21], [1.712, 4.614, 7.349], [3.032, 2.526, 6.617], [6.487, 8.022, 6.161], [5.645, 2.652, 6.099], [3.947, 6.558, 9.687], [9.346, 2.083, 6.073], [3.34, 6.514, 8.19], [2.411, 8.58, 6.164], [6.914, 4.845, 7.358], [5.217, 0.078, 10.682], [8.411, 7.38, 7.896], [0.777, 9.58, 9.779], [7.27, 9.956, 12.49], [2.354, 2.194, 10.287], [0.404, 7.352, 8.293], [8.251, 6.157, 5.574], [1.647, 2.975, 7.372], [6.047, 0.08, 6.008], [6.772, 0.403, 11.335], [5.942, 1.275, 8.344], [6.741, 1.823, 15.381], [10.173, 9.781, 5.749], [5.964, 10.408, 9.184], [8.738, 3.546, 5.589], [6.885, 1.964, 11.747], [0.667, 8.96, 8.314], [8.28, 4.093, 12.287], [3.663, 3.106, 10.749], [5.876, 0.763, 14.488], [10.247, 2.703, 13.661], [2.735, 5.248, 22.006], [9.732, 5.242, 22.012], [0.983, 1.106, 21.714], [0.988, 7.831, 23.107], [7.214, 1.208, 18.512], [8.599, 6.187, 14.724], [7.986, 6.357, 21.727], [10.333, 2.142, 15.734], [7.986, 1.108, 21.721], [6.237, 6.688, 23.538], [0.967, 3.828, 21.523], [4.484, 2.578, 23.107], [0.736, 5.658, 14.862], [2.733, 1.438, 23.524], [1.51, 2.575, 18.907], [6.232, 3.876, 23.492], [9.448, 3.928, 15.795], [2.743, 9.131, 23.47], [4.502, 9.08, 21.519], [0.979, 2.58, 23.106], [1.778, 8.325, 15.34], [4.493, 7.833, 23.107], [8.037, 9.803, 18.037], [9.739, 9.129, 23.484], [1.201, 8.998, 18.09], [2.739, 6.692, 23.53], [2.727, 3.878, 23.473], [6.238, 10.493, 22.003], [1.319, 11.103, 18.935], [9.735, 1.433, 23.532], [4.488, 1.108, 21.712], [6.243, 9.13, 23.482], [7.921, 4.163, 19.336], [4.16, 9.497, 18.637], [6.238, 5.242, 22.015], [0.489, 10.973, 14.568], [4.722, 4.169, 19.396], [8.906, 8.796, 14.164], [9.54, 4.617, 13.709], [6.23, 1.433, 23.53], [0.439, 0.755, 17.093], [2.867, 10.245, 19.952], [7.982, 2.579, 23.114], [6.078, 10.267, 19.662], [9.734, 10.492, 22.005], [3.406, 7.74, 17.921], [9.741, 6.686, 23.536], [4.492, 3.829, 21.526], [10.048, 10.405, 19.643], [4.49, 6.355, 21.722], [1.042, 4.356, 19.368], [3.053, 6.041, 16.03], [6.156, 2.738, 19.354], [6.228, 5.285, 19.946], [9.726, 3.876, 23.49], [7.98, 3.826, 21.529], [2.736, 10.497, 21.999], [5.864, 7.897, 18.22], [0.984, 6.354, 21.721], [4.841, 6.677, 16.746], [1.697, 2.996, 15.485], [9.345, 5.769, 16.577], [9.687, 4.912, 19.931], [0.695, 5.502, 17.709], [1.411, 8.828, 12.337], [1.637, 7.236, 16.995], [8.679, 2.498, 18.518], [0.982, 9.079, 21.521], [7.99, 7.833, 23.114], [7.282, 8.523, 19.418], [7.992, 9.078, 21.524], [5.798, 6.046, 14.846], [10.697, 7.678, 14.069], [4.567, 9.298, 15.917], [1.41, 1.529, 12.966], [2.148, 10.298, 15.85], [10.321, 0.356, 11.906], [2.851, 5.011, 19.837], [3.303, 10.76, 13.989], [3.184, 10.857, 17.638], [1.354, 3.225, 11.169], [5.034, 8.936, 13.346], [7.893, 5.378, 17.783], [7.071, 7.784, 13.653], [9.835, 9.034, 18.183], [2.413, 4.568, 14.906], [3.514, 9.408, 11.793], [4.897, 4.998, 17.643], [8.935, 10.754, 13.56], [9.092, 7.768, 19.183], [10.041, 7.72, 16.66], [9.554, 8.374, 11.238]]}, "run_times": ["melt and quench of 2 cells with the learned potential PET-MAD, 64 runs (165 atoms): 2,186 to 5,502 s each on 4 vCPUs (AMD EPYC, Intel Xeon).", "r²SCAN relaxation, 128 runs (165 atoms): 105 to 862 s each on 16 vCPUs (AMD EPYC, Intel Xeon).", "HSE06 single point, 4 runs (165 atoms): 472 to 562 s each on 16 vCPUs (AMD EPYC)."]}